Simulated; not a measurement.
{"material": "amorphous Sn₀.₇Zr₀.₃O₂ on Si", "family": "amorphous insulators on silicon, germanium and other cubic channels", "design": {"channel": "Si", "host": "Sn", "guest": "Zr", "share": 0.3, "nitrogen": 0}, "what": "one periodic stack of amorphous Sn₀.₇Zr₀.₃O₂ and Si(001), with two interfaces", "formula": "Sn28Zr12O96Si88", "method": "A stack is periodic, with two abrupt interfaces on Si(001), and has no native oxide, interlayer, hydrogen or fixed charge. The insulator has just enough extra anions to take the electrons of the faces' cut bonds. The insulator was melted and quenched between the faces by the learned potential PET-MAD, with every mass set to 25 u, under restraints that keep the channel whole, its back bonds free of anions, the anions apart and the film unpolarised. Then r²SCAN relaxed it for up to about eight steps at one k-point, with the channel's inner planes held, and lined up the two sides by the potentials at their atoms. The insulator's edges are medians over 6 cells of the glass alone, which PET-MAD quenched and r²SCAN relaxed. They are from PBE0 with 1/ε∞ of exact exchange, in one snapshot of PET-MAD's zero-point and 300 K vibrations. The channel's edges are HSE06's at r²SCAN's lattice, with the valence edge raised as spin–orbit coupling raises r²SCAN's. The code is our DFT code, but for the channel's lattice and spin–orbit shift and the glass's ε∞, which are VASP's.", "check_against_measurements": {"summary": "This method failed its check, against internal photoemission from one group on 12 channels and photoemission from seven groups on silicon. Between channels, a change in the insulator's conduction edge over the channel's valence edge was 0.68 eV off (root mean square), where 0.5 was allowed and predicting no change gives 0.70. A change of insulator was 0.69 eV off for electrons, against 0.64, and 0.87 for holes, against 0.92. Without silica, both were about twice as far off as predicting no change. Against internal photoemission, the conduction edges of insulators other than silica lay 0.5 eV too low on silicon, on average, and 0.5 eV too high on germanium. Barriers for holes were 0.7 eV too high on average, and Al₂O₃'s and HfO₂'s on silicon 0.9 to 2.3 eV too high. Nine of the alloy channels weren't compared, SiGe among them. The channel's gap, which the barrier for electrons subtracts, is unchecked, as are the density, the permittivity and the bonds.", "properties": {}}, "caveats": ["The potential feels no long-range field, and it sets where the ions near the interface end up, and so the interface's dipole. Melting eight pairs again in r²SCAN moved their mean barriers by up to 0.7 eV, and the standard errors leave that out.", "A stack has a gap if r²SCAN gives it over 0.3 eV at its one k-point. The others are averaged in, and the mean is unsound if they are the majority.", "By our own rule, a cell is partly crystallised if its cations' strongest Bragg peak is over half a perfect crystal's. Glassy ones have 0.15 to 0.4 of it, and some lie between.", "The hybrid's gaps of these glasses can miss those of real films by about 2 eV either way. Silica's is 9.9 eV against a measured 8.9 (Afanas'ev and Stesmans, 2000)."], "this_stack": {"electron_barrier_ev": null, "hole_barrier_ev": null, "r2scan_gap_at_one_k_point_ev": 0.027}, "mean_of_all_stacks": {"electron_barrier_ev": null, "hole_barrier_ev": null, "percent_with_a_gap": 10.0}, "partly_crystallised": false, "strongest_bragg_peak_of_the_cations": 0.185, "mean_atom_of_the_channel_faces": {"bonds_to_insulator_anions": 2.312, "bonds_to_insulator_cations": 0.0, "bonds_along_the_face": 0.0, "share_with_under_four_bonds": 0.0}, "largest_force_left_ev_angstrom": 0.1, "quench_ps": 14.7, "structure_from_learned_potential": {"lattice_angstrom": [[10.88, 0.0, 0.0], [0.0, 10.88, 0.0], [0.0, 0.0, 31.55]], "sites_fractional": [["Si", 0.9008, 0.0645, 0.4508], ["Si", 0.2782, 0.2843, 0.4235], ["Si", 0.9757, 0.5447, 0.4249], ["Si", 0.1876, 0.744, 0.432], ["Si", 0.4835, 0.0558, 0.455], ["Si", 0.6889, 0.2628, 0.4638], ["Si", 0.428, 0.5105, 0.4507], ["Si", 0.6975, 0.8568, 0.4553], ["Si", 0.1119, 0.3902, 0.3883], ["Si", 0.3843, 0.1196, 0.3898], ["Si", 0.0965, 0.8971, 0.3904], ["Si", 0.3559, 0.6375, 0.3943], ["Si", 0.6907, 0.3103, 0.3888], ["Si", 0.8504, 0.1459, 0.3828], ["Si", 0.6854, 0.8151, 0.3836], ["Si", 0.8491, 0.6562, 0.3773], ["Si", 0.0019, 0.2525, 0.3446], ["Si", 0.248, 0.9958, 0.3478], ["Si", 0.0066, 0.7598, 0.3424], ["Si", 0.2493, 0.5057, 0.3458], ["Si", 0.5106, 0.2458, 0.348], ["Si", 0.749, 0.9928, 0.3442], ["Si", 0.5006, 0.7443, 0.3491], ["Si", 0.7485, 0.4914, 0.3456], ["Si", 0.125, 0.125, 0.3017], ["Si", 0.375, 0.375, 0.3017], ["Si", 0.125, 0.625, 0.3017], ["Si", 0.375, 0.875, 0.3017], ["Si", 0.625, 0.125, 0.3017], ["Si", 0.875, 0.375, 0.3017], ["Si", 0.625, 0.625, 0.3017], ["Si", 0.875, 0.875, 0.3017], ["Si", 0.0, 0.0, 0.2586], ["Si", 0.25, 0.25, 0.2586], ["Si", 0.0, 0.5, 0.2586], ["Si", 0.25, 0.75, 0.2586], ["Si", 0.5, 0.0, 0.2586], ["Si", 0.75, 0.25, 0.2586], ["Si", 0.5, 0.5, 0.2586], ["Si", 0.75, 0.75, 0.2586], ["Si", 0.125, 0.375, 0.2155], ["Si", 0.375, 0.125, 0.2155], ["Si", 0.125, 0.875, 0.2155], ["Si", 0.375, 0.625, 0.2155], ["Si", 0.625, 0.375, 0.2155], ["Si", 0.875, 0.125, 0.2155], ["Si", 0.625, 0.875, 0.2155], ["Si", 0.875, 0.625, 0.2155], ["Si", 0.0, 0.25, 0.1724], ["Si", 0.25, 0.0, 0.1724], ["Si", 0.0, 0.75, 0.1724], ["Si", 0.25, 0.5, 0.1724], ["Si", 0.5, 0.25, 0.1724], ["Si", 0.75, 0.0, 0.1724], ["Si", 0.5, 0.75, 0.1724], ["Si", 0.75, 0.5, 0.1724], ["Si", 0.125, 0.125, 0.1293], ["Si", 0.375, 0.375, 0.1293], ["Si", 0.125, 0.625, 0.1293], ["Si", 0.375, 0.875, 0.1293], ["Si", 0.625, 0.125, 0.1293], ["Si", 0.875, 0.375, 0.1293], ["Si", 0.625, 0.625, 0.1293], ["Si", 0.875, 0.875, 0.1293], ["Si", 0.9983, 0.0063, 0.0857], ["Si", 0.2458, 0.2504, 0.0857], ["Si", 0.0034, 0.4967, 0.0851], ["Si", 0.2468, 0.7534, 0.0855], ["Si", 0.5051, 0.9974, 0.0866], ["Si", 0.7487, 0.2486, 0.0867], ["Si", 0.4949, 0.5083, 0.0874], ["Si", 0.7466, 0.7495, 0.0871], ["Si", 0.1208, 0.3675, 0.0388], ["Si", 0.3816, 0.1279, 0.0467], ["Si", 0.1314, 0.8905, 0.043], ["Si", 0.3682, 0.6257, 0.0422], ["Si", 0.6253, 0.3843, 0.0486], ["Si", 0.8671, 0.1231, 0.0414], ["Si", 0.6218, 0.8675, 0.042], ["Si", 0.8736, 0.6262, 0.0459], ["Si", 0.9628, 0.2672, 0.9954], ["Si", 0.2854, 0.994, 0.9992], ["Si", 0.9848, 0.7726, 0.0076], ["Si", 0.2694, 0.4769, 0.998], ["Si", 0.4848, 0.2787, 0.0072], ["Si", 0.769, 0.9679, 0.9992], ["Si", 0.474, 0.766, 0.9974], ["Si", 0.763, 0.4851, 0.0029], ["O", 0.7889, 0.5733, 0.5481], ["O", 0.3808, 0.2752, 0.8968], ["O", 0.3632, 0.0268, 0.4851], ["Sn", 0.0898, 0.2454, 0.6032], ["Sn", 0.1024, 0.7798, 0.7685], ["O", 0.3004, 0.2704, 0.806], ["O", 0.0071, 0.109, 0.8197], ["O", 0.4342, 0.7012, 0.7178], ["O", 0.5074, 0.6529, 0.8567], ["O", 0.8183, 0.0087, 0.7432], ["O", 0.3982, 0.3732, 0.4326], ["Sn", 0.3992, 0.283, 0.6708], ["O", 0.8876, 0.5308, 0.6946], ["O", 0.7124, 0.3538, 0.5061], ["Zr", 0.9357, 0.7168, 0.6699], ["Sn", 0.603, 0.5001, 0.6227], ["Zr", 0.9442, 0.1861, 0.8853], ["O", 0.769, 0.7742, 0.6671], ["Zr", 0.3197, 0.6872, 0.8352], ["O", 0.0335, 0.0654, 0.473], ["O", 0.4363, 0.5228, 0.7908], ["O", 0.9498, 0.856, 0.7981], ["O", 0.3351, 0.0421, 0.8553], ["O", 0.178, 0.8318, 0.8234], ["Zr", 0.3267, 0.5561, 0.7274], ["O", 0.5751, 0.1679, 0.4717], ["Sn", 0.2534, 0.6453, 0.5282], ["O", 0.5598, 0.0588, 0.8919], ["O", 0.2555, 0.5017, 0.8503], ["O", 0.9854, 0.6884, 0.7332], ["Zr", 0.6161, 0.608, 0.9092], ["O", 0.4783, 0.7497, 0.6329], ["O", 0.35, 0.5196, 0.495], ["O", 0.0939, 0.0764, 0.6294], ["Zr", 0.1704, 0.1243, 0.511], ["Sn", 0.6819, 0.3944, 0.7199], ["O", 0.4528, 0.0388, 0.7704], ["Zr", 0.248, 0.1385, 0.8973], ["O", 0.6315, 0.5569, 0.6946], ["O", 0.0043, 0.1408, 0.5525], ["O", 0.2727, 0.9241, 0.6471], ["Sn", 0.5436, 0.1621, 0.5787], ["O", 0.881, 0.8701, 0.9919], ["O", 0.5139, 0.3412, 0.5988], ["Zr", 0.7282, 0.3534, 0.8376], ["O", 0.4355, 0.7887, 0.7975], ["O", 0.2226, 0.9785, 0.5513], ["Zr", 0.4058, 0.884, 0.7447], ["O", 0.6919, 0.4785, 0.781], ["O", 0.38, 0.376, 0.9912], ["O", 0.9238, 0.3511, 0.5828], ["O", 0.4994, 0.9749, 0.5755], ["O", 0.7339, 0.7591, 0.8995], ["O", 0.0604, 0.1327, 0.734], ["O", 0.0905, 0.5679, 0.5322], ["Sn", 0.6003, 0.7365, 0.6876], ["O", 0.7486, 0.2491, 0.8932], ["O", 0.0157, 0.5359, 0.8904], ["O", 0.3757, 0.8774, 0.9892], ["Sn", 0.7645, 0.8809, 0.7824], ["Sn", 0.9504, 0.6413, 0.5598], ["O", 0.5449, 0.2499, 0.8348], ["Zr", 0.2117, 0.2468, 0.7537], ["O", 0.2249, 0.7401, 0.5893], ["Sn", 0.083, 0.4247, 0.8425], ["O", 0.5689, 0.9326, 0.467], ["O", 0.0844, 0.6361, 0.4417], ["O", 0.7532, 0.2076, 0.8006], ["Sn", 0.8458, 0.2344, 0.5414], ["O", 0.0867, 0.0428, 0.8953], ["Sn", 0.9, 0.1555, 0.7689], ["O", 0.2117, 0.6234, 0.6812], ["O", 0.7575, 0.7181, 0.8146], ["O", 0.4064, 0.2057, 0.5399], ["O", 0.7242, 0.3626, 0.6551], ["O", 0.0013, 0.7746, 0.8841], ["O", 0.2884, 0.3744, 0.7178], ["O", 0.8211, 0.1804, 0.4776], ["Sn", 0.39, 0.8851, 0.5274], ["O", 0.7133, 0.7353, 0.4837], ["O", 0.2619, 0.0745, 0.9576], ["O", 0.6988, 0.5295, 0.9603], ["Sn", 0.4995, 0.0661, 0.829], ["Zr", 0.1468, 0.0216, 0.6887], ["Sn", 0.7059, 0.941, 0.8937], ["Sn", 0.4048, 0.3847, 0.8412], ["O", 0.7561, 0.5296, 0.8693], ["O", 0.0371, 0.3193, 0.6582], ["O", 0.8869, 0.4968, 0.4634], ["O", 0.8645, 0.0078, 0.8751], ["O", 0.7159, 0.0025, 0.9537], ["O", 0.6502, 0.9463, 0.8285], ["O", 0.8677, 0.3823, 0.9935], ["Sn", 0.0318, 0.9336, 0.8497], ["O", 0.9165, 0.338, 0.8438], ["O", 0.5203, 0.7078, 0.9537], ["O", 0.6379, 0.7762, 0.7509], ["O", 0.273, 0.2924, 0.6232], ["O", 0.8177, 0.9452, 0.4638], ["O", 0.5302, 0.2988, 0.7156], ["Sn", 0.9519, 0.495, 0.7523], ["O", 0.226, 0.2396, 0.4683], ["O", 0.1766, 0.2922, 0.5487], ["O", 0.2869, 0.1417, 0.702], ["O", 0.087, 0.3819, 0.7754], ["Sn", 0.8949, 0.4181, 0.643], ["Sn", 0.7295, 0.5515, 0.4897], ["Sn", 0.132, 0.6502, 0.9188], ["O", 0.5261, 0.9145, 0.6925], ["O", 0.5633, 0.2235, 0.9686], ["Sn", 0.4487, 0.944, 0.636], ["O", 0.9756, 0.8124, 0.5774], ["O", 0.1226, 0.2758, 0.8782], ["O", 0.0508, 0.6996, 0.9704], ["Sn", 0.8801, 0.6567, 0.8593], ["O", 0.2302, 0.7754, 0.4814], ["O", 0.9812, 0.5704, 0.81], ["Sn", 0.5887, 0.6411, 0.7968], ["Zr", 0.1222, 0.9014, 0.5995], ["O", 0.5563, 0.4276, 0.8833], ["O", 0.9794, 0.2144, 0.9486], ["O", 0.0462, 0.8644, 0.6645], ["Sn", 0.344, 0.3571, 0.5669], ["O", 0.4204, 0.4907, 0.6596], ["O", 0.5744, 0.5198, 0.46], ["O", 0.482, 0.1297, 0.6393], ["O", 0.2736, 0.73, 0.8939], ["O", 0.858, 0.3309, 0.7379], ["Sn", 0.5657, 0.2434, 0.9073], ["O", 0.2138, 0.8972, 0.7361], ["O", 0.2251, 0.5249, 0.9529], ["Sn", 0.3246, 0.6366, 0.6321], ["O", 0.9507, 0.5876, 0.6208], ["O", 0.3356, 0.5387, 0.5763], ["O", 0.2242, 0.6404, 0.7736], ["O", 0.7198, 0.1417, 0.5711]]}, "structure_after_r2scan": {"lattice_angstrom": [[10.88, 0.0, 0.0], [0.0, 10.88, 0.0], [0.0, 0.0, 31.55]], "sites_fractional": [["Si", 0.8809, 0.0726, 0.451], ["Si", 0.264, 0.2931, 0.4232], ["Si", 0.9708, 0.5516, 0.425], ["Si", 0.1866, 0.746, 0.4318], ["Si", 0.469, 0.0688, 0.454], ["Si", 0.6801, 0.2723, 0.4626], ["Si", 0.4233, 0.5189, 0.4488], ["Si", 0.6776, 0.8647, 0.4531], ["Si", 0.1026, 0.3971, 0.3873], ["Si", 0.3736, 0.1297, 0.3888], ["Si", 0.0968, 0.8989, 0.3895], ["Si", 0.352, 0.6428, 0.3924], ["Si", 0.6872, 0.3158, 0.3879], ["Si", 0.8459, 0.1494, 0.3822], ["Si", 0.6791, 0.8197, 0.3821], ["Si", 0.8444, 0.661, 0.3781], ["Si", 0.0006, 0.2524, 0.3444], ["Si", 0.247, 0.9978, 0.3471], ["Si", 0.0049, 0.7588, 0.3426], ["Si", 0.247, 0.5059, 0.3454], ["Si", 0.5088, 0.2487, 0.3473], ["Si", 0.7487, 0.9942, 0.3436], ["Si", 0.4985, 0.7463, 0.3476], ["Si", 0.7494, 0.4935, 0.3454], ["Si", 0.125, 0.125, 0.3017], ["Si", 0.375, 0.375, 0.3017], ["Si", 0.125, 0.625, 0.3017], ["Si", 0.375, 0.875, 0.3017], ["Si", 0.625, 0.125, 0.3017], ["Si", 0.875, 0.375, 0.3017], ["Si", 0.625, 0.625, 0.3017], ["Si", 0.875, 0.875, 0.3017], ["Si", 0.0, 0.0, 0.2586], ["Si", 0.25, 0.25, 0.2586], ["Si", 0.0, 0.5, 0.2586], ["Si", 0.25, 0.75, 0.2586], ["Si", 0.5, 0.0, 0.2586], ["Si", 0.75, 0.25, 0.2586], ["Si", 0.5, 0.5, 0.2586], ["Si", 0.75, 0.75, 0.2586], ["Si", 0.125, 0.375, 0.2155], ["Si", 0.375, 0.125, 0.2155], ["Si", 0.125, 0.875, 0.2155], ["Si", 0.375, 0.625, 0.2155], ["Si", 0.625, 0.375, 0.2155], ["Si", 0.875, 0.125, 0.2155], ["Si", 0.625, 0.875, 0.2155], ["Si", 0.875, 0.625, 0.2155], ["Si", 0.0, 0.25, 0.1724], ["Si", 0.25, 0.0, 0.1724], ["Si", 0.0, 0.75, 0.1724], ["Si", 0.25, 0.5, 0.1724], ["Si", 0.5, 0.25, 0.1724], ["Si", 0.75, 0.0, 0.1724], ["Si", 0.5, 0.75, 0.1724], ["Si", 0.75, 0.5, 0.1724], ["Si", 0.125, 0.125, 0.1293], ["Si", 0.375, 0.375, 0.1293], ["Si", 0.125, 0.625, 0.1293], ["Si", 0.375, 0.875, 0.1293], ["Si", 0.625, 0.125, 0.1293], ["Si", 0.875, 0.375, 0.1293], ["Si", 0.625, 0.625, 0.1293], ["Si", 0.875, 0.875, 0.1293], ["Si", 0.9985, 0.0065, 0.085], ["Si", 0.2439, 0.2521, 0.0855], ["Si", 0.0015, 0.4989, 0.0851], ["Si", 0.2463, 0.7541, 0.085], ["Si", 0.5038, 0.999, 0.0866], ["Si", 0.7478, 0.2494, 0.0866], ["Si", 0.4942, 0.5091, 0.0873], ["Si", 0.744, 0.7518, 0.0874], ["Si", 0.1206, 0.372, 0.0383], ["Si", 0.3797, 0.1292, 0.0468], ["Si", 0.1298, 0.8894, 0.0415], ["Si", 0.3692, 0.6275, 0.0412], ["Si", 0.6244, 0.3853, 0.0481], ["Si", 0.8668, 0.125, 0.0407], ["Si", 0.6214, 0.8707, 0.0416], ["Si", 0.8692, 0.6275, 0.0465], ["Si", 0.9624, 0.2726, 0.9969], ["Si", 0.2863, 0.9946, 0.9995], ["Si", 0.978, 0.773, 0.008], ["Si", 0.2703, 0.4793, 0.9976], ["Si", 0.4817, 0.2807, 0.0078], ["Si", 0.7687, 0.9699, 0.9992], ["Si", 0.4747, 0.7697, 0.9975], ["Si", 0.7618, 0.4869, 0.003], ["O", 0.7754, 0.5825, 0.5462], ["O", 0.3849, 0.2821, 0.8942], ["O", 0.352, 0.0477, 0.4865], ["Sn", 0.0796, 0.248, 0.6026], ["Sn", 0.0789, 0.7691, 0.7724], ["O", 0.2974, 0.2783, 0.805], ["O", 0.0133, 0.1124, 0.8183], ["O", 0.4246, 0.7027, 0.7204], ["O", 0.4997, 0.6545, 0.8578], ["O", 0.8123, 0.0116, 0.7439], ["O", 0.3838, 0.3805, 0.4339], ["Sn", 0.3898, 0.2774, 0.6726], ["O", 0.9199, 0.5458, 0.7011], ["O", 0.7018, 0.3662, 0.5046], ["Zr", 0.9141, 0.7342, 0.6735], ["Sn", 0.597, 0.5048, 0.6265], ["Zr", 0.9475, 0.1957, 0.8878], ["O", 0.7455, 0.7839, 0.6636], ["Zr", 0.3131, 0.6956, 0.8379], ["O", 0.0158, 0.0629, 0.4716], ["O", 0.4509, 0.5163, 0.7877], ["O", 0.9387, 0.8576, 0.8075], ["O", 0.3396, 0.0456, 0.8556], ["O", 0.1731, 0.8362, 0.8224], ["Zr", 0.3118, 0.5588, 0.7248], ["O", 0.5664, 0.1771, 0.4684], ["Sn", 0.2398, 0.6451, 0.5275], ["O", 0.5653, 0.0697, 0.8899], ["O", 0.2632, 0.5064, 0.8477], ["O", 0.9328, 0.7652, 0.7352], ["Zr", 0.6179, 0.6149, 0.9105], ["O", 0.4665, 0.7544, 0.633], ["O", 0.3543, 0.5406, 0.4943], ["O", 0.0801, 0.0795, 0.6278], ["Zr", 0.1499, 0.1284, 0.5087], ["Sn", 0.6744, 0.3901, 0.7201], ["O", 0.4388, 0.039, 0.7713], ["Zr", 0.2548, 0.1428, 0.8985], ["O", 0.6313, 0.5589, 0.6933], ["O", 0.9905, 0.1605, 0.5494], ["O", 0.2598, 0.9274, 0.6452], ["Sn", 0.5466, 0.1686, 0.5855], ["O", 0.8788, 0.8712, 0.9888], ["O", 0.5, 0.3388, 0.6139], ["Zr", 0.7295, 0.3614, 0.8409], ["O", 0.4311, 0.791, 0.7985], ["O", 0.208, 0.9887, 0.5499], ["Zr", 0.3829, 0.8858, 0.7467], ["O", 0.7195, 0.4812, 0.7777], ["O", 0.3793, 0.3767, 0.9887], ["O", 0.9214, 0.3672, 0.5857], ["O", 0.4907, 0.9871, 0.5771], ["O", 0.7346, 0.7665, 0.8973], ["O", 0.0516, 0.1353, 0.7323], ["O", 0.0787, 0.5668, 0.5338], ["Sn", 0.5855, 0.74, 0.6893], ["O", 0.7503, 0.2556, 0.8941], ["O", 0.0244, 0.5485, 0.8863], ["O", 0.3754, 0.8791, 0.9866], ["Sn", 0.768, 0.875, 0.7805], ["Sn", 0.9375, 0.6405, 0.5614], ["O", 0.547, 0.2555, 0.8307], ["Zr", 0.2011, 0.2475, 0.755], ["O", 0.2228, 0.7464, 0.5857], ["Sn", 0.0913, 0.4282, 0.8433], ["O", 0.5481, 0.9406, 0.464], ["O", 0.0843, 0.6375, 0.4422], ["O", 0.7588, 0.2198, 0.8015], ["Sn", 0.8349, 0.2611, 0.5418], ["O", 0.0906, 0.0531, 0.8964], ["Sn", 0.8972, 0.154, 0.7696], ["O", 0.1992, 0.6323, 0.6798], ["O", 0.7515, 0.7155, 0.8137], ["O", 0.4395, 0.2365, 0.5405], ["O", 0.7293, 0.3756, 0.6559], ["O", 0.0028, 0.7841, 0.8873], ["O", 0.2793, 0.3733, 0.7177], ["O", 0.8098, 0.1903, 0.4783], ["Sn", 0.3788, 0.8997, 0.527], ["O", 0.6891, 0.7441, 0.4826], ["O", 0.2673, 0.0773, 0.9573], ["O", 0.6974, 0.5311, 0.9595], ["Sn", 0.5035, 0.0712, 0.828], ["Zr", 0.1332, 0.0198, 0.6885], ["Sn", 0.7091, 0.9498, 0.894], ["Sn", 0.4108, 0.3878, 0.8389], ["O", 0.7614, 0.5381, 0.8688], ["O", 0.0405, 0.3234, 0.6582], ["O", 0.8826, 0.5064, 0.4644], ["O", 0.8672, 0.0206, 0.8768], ["O", 0.7127, 0.0068, 0.9536], ["O", 0.6536, 0.9501, 0.827], ["O", 0.8663, 0.3862, 0.9905], ["Sn", 0.0346, 0.9421, 0.8526], ["O", 0.9193, 0.3508, 0.8448], ["O", 0.5215, 0.7146, 0.9525], ["O", 0.635, 0.7758, 0.7503], ["O", 0.265, 0.2875, 0.6251], ["O", 0.7955, 0.9546, 0.4628], ["O", 0.523, 0.2982, 0.7151], ["Sn", 0.9176, 0.4791, 0.7607], ["O", 0.2036, 0.2477, 0.4671], ["O", 0.1816, 0.2856, 0.5502], ["O", 0.2758, 0.1382, 0.703], ["O", 0.0761, 0.3825, 0.778], ["Sn", 0.9022, 0.4306, 0.6492], ["Sn", 0.7207, 0.5634, 0.4871], ["Sn", 0.1296, 0.657, 0.9223], ["O", 0.503, 0.9142, 0.6947], ["O", 0.5602, 0.223, 0.9689], ["Sn", 0.4369, 0.9445, 0.6368], ["O", 0.9738, 0.8151, 0.57], ["O", 0.1269, 0.2808, 0.8787], ["O", 0.0316, 0.6855, 0.9714], ["Sn", 0.8822, 0.6703, 0.8591], ["O", 0.2273, 0.7786, 0.4817], ["O", 0.9862, 0.6004, 0.8052], ["Sn", 0.5799, 0.6525, 0.7983], ["Zr", 0.1099, 0.9045, 0.5974], ["O", 0.5634, 0.4303, 0.8818], ["O", 0.9824, 0.2208, 0.9491], ["O", 0.0315, 0.869, 0.6587], ["Sn", 0.3417, 0.356, 0.5717], ["O", 0.4074, 0.5082, 0.6615], ["O", 0.5719, 0.5216, 0.4548], ["O", 0.4771, 0.1249, 0.6438], ["O", 0.2676, 0.7394, 0.8951], ["O", 0.8529, 0.319, 0.7314], ["Sn", 0.5669, 0.2501, 0.9089], ["O", 0.1921, 0.8926, 0.7357], ["O", 0.2288, 0.5282, 0.9514], ["Sn", 0.3131, 0.6435, 0.6309], ["O", 0.9326, 0.601, 0.6235], ["O", 0.3186, 0.5362, 0.5768], ["O", 0.2183, 0.6459, 0.7723], ["O", 0.7212, 0.1633, 0.5756]]}, "definitions": "The barrier for holes is the channel's valence edge less the insulator's, and that for electrons is the insulator's conduction edge less the channel's. By our own rule, the glass's valence edge passes over one filled level for every 20 anions, which in oxides usually puts it 0.2 to 0.7 eV under the highest, and with nitrogen can put it further. Its conduction edge passes over up to as many empty levels that are spread over fewer than ten atoms.", "notes_on_the_results": {"why_null": "Most of this design's stacks have no gap, so charge can cross their interfaces and pin the line-up. The mean barriers are left null, as are those of each stack with no gap."}, "run_times": ["r²SCAN and HSE06 on the channel's crystal in our DFT code (8 atoms): 26 s on 16 vCPUs (Intel Xeon).", "melt, quench and vibrations of the glass with PET-MAD, 6 runs (108 atoms): 1,077 to 2,449 s each on 4 vCPUs (AMD EPYC, Intel Xeon).", "r²SCAN relaxation of the glass in our DFT code, 6 runs (108 atoms): 269 to 759 s each on 16 vCPUs (AMD EPYC, Intel Xeon).", "levels of the glass in our DFT code, once with HSE06 and twice with dielectric-dependent PBE0, 6 runs (108 atoms): 345 to 586 s each on 16 vCPUs (AMD EPYC, Intel Xeon).", "melt and quench of the insulator on the channel with PET-MAD, 10 runs (224 atoms): 591 to 1,166 s each on 16 vCPUs (AMD EPYC, Intel Xeon).", "r²SCAN relaxation of the stack in our DFT code, 10 runs (224 atoms): 145 to 538 s each on 16 vCPUs (AMD EPYC, Intel Xeon)."]}